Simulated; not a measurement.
{"formula": "K2TeCl6", "space_group": "Fm-3m", "property": "surface energy and band edges", "of": {"face": "(2 1 1)", "termination": "Cl (out of K2TeCl2), with half a plane of Cl at 1.04 Å, K2TeCl (out of K2TeCl2) at 2.07 Å and 4 Cl at 3.10 Å beneath it as cut"}, "method": {"name": "r²SCAN+rVV10 on a slab", "program": "dft"}, "notes": ["The cut isn't flat, but goes round some atoms.", "The cut breaks 19.5 K–Cl (3.55 Å) bonds per nm², for the two new faces together.", "The slab is bare and stoichiometric. A learned potential (PET-OMat) chose its cut and starting positions, from which r²SCAN+rVV10 relaxed it, with its middle held.", "The values leave out spin–orbit coupling.", "The remaining notes are on the crystal's structure and ground state.", "A real form can lie above another if it is made at high pressure or temperature. DFT can also misrank two forms, as r²SCAN puts rutile above anatase, and hcp Co above bcc.", "The gap of a halide in r²SCAN+rVV10 is typically 25 to 35% too narrow, by our tests."], "caution": "Some of these results are doubtful; see the notes after them.", "values": {"surface_energy_J_per_m2": null, "ionisation_energy_eV": null, "electron_affinity_eV": null}, "structure": {"cell": {"a": 10.033}, "sites": [["K", "8c", 0.25, 0.25, 0.25], ["Te", "4a", 0, 0, 0], ["Cl", "24e", 0.2528, 0, 0]], "relaxed_in": "r²SCAN+rVV10", "starting_structure": "a calculated one from the Materials Project", "slab": {"atoms": 72, "thickness_A": 16.4, "surface_cell": {"a": 7.09, "b": 17.38, "gamma": 90.0}}}, "ground_state": {"method": "r²SCAN+rVV10", "program": "dft", "energy_above_hull_meV_per_atom": 15, "magnetic_order": "none"}, "notes_on_the_results": {"notes": ["More than 3.5 Å below the face, neighbouring atoms move 0.7 Å against each other as the slab relaxes, so it may no longer be a piece of this crystal. So its figures are unreliable, and none is given as a value.", "The remaining notes are on the crystal's structure and ground state.", "The crystal lies 15 meV per atom above another structure of this formula, one built by analogy with a form of K₂TeBr₆, in space group P2_1/c."], "on_the_method": {"known_error": "None applies, since it gives no value."}}, "run_times": {"this_property": ["The learned potential PET-OMat, first guess at the structure, which DFT may not use (9 atoms): 13 s on 4 vCPUs (AMD EPYC).", "The learned potential PET-OMat, screening and relaxations of candidate slabs, 3 runs (at most 128 atoms): from 75 s (1 face) to 2.5 min (7 faces) on 16 vCPUs, summing to 5.5 min.", "r²SCAN+rVV10 single point, 8 runs (cell with vacuum): from 11 s (45 atoms, 2 k-points) to 61 s (45 atoms, 6 k-points) on 16 vCPUs, summing to 4.8 min.", "r²SCAN+rVV10 single point, 3 runs: from 8 s (9 atoms, 72 k-points) to 51 s (36 atoms, 2 k-points, cell with vacuum) on 4 vCPUs, summing to 87 s.", "r²SCAN+rVV10 relaxation in a fixed cell, 6 runs (cell with vacuum): from 20 s (45 atoms, 3 k-points, 5 steps) to 2.2 min (72 atoms, 3 k-points, 7 steps) on 16 vCPUs, summing to 6.1 min.", "r²SCAN+rVV10 single point with band energies, 3 runs (cell with vacuum): from 38 s (54 atoms, 9 k-points, bands at 15 k-points) to 2.4 min (72 atoms, 6 k-points, bands at 14 k-points) on 16 vCPUs, summing to 4.5 min.", "r²SCAN+rVV10 single point with band energies, 2 runs (9 atoms, bands at 1 k-point): 4 s (3×3×3 k-mesh) and 5 s (4×4×4 k-mesh) on 4 vCPUs (AMD EPYC).", "HSE06 single point (9 atoms, 4×4×4 k-mesh): 8 s on 16 vCPUs (AMD EPYC).", "HSE06 single point, 2 runs (2 k-points, cell with vacuum): 34 s (36 atoms) and 61 s (45 atoms) on 16 vCPUs (AMD EPYC).", "Together these used 6.2 vCPU-hours.", "These runs were for 3 cuts of its faces together."]}}